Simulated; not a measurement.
{"material": "amorphous SiO₂/largely crystalline HfO₂ with an oxide layer of 75% Sn and 25% Tc", "family": "dipole layers between amorphous silica and largely crystalline hafnia", "design": {"dopant": "Tc", "codopant": "Sn", "share": 75}, "added_cations_1e14_per_cm2": {"Sn": 5.44, "Tc": 1.81}, "method": "Learned potentials made this structure. NEP89 quenched the two films, and PET-MAD relaxed them, and then, with every mass set to 25 u, melted the middle of the stack at 5000 K, held it at 3200 K for 4.5 ps, cooled it to 1400 K in 9 ps and then to 100 K, and relaxed it. r²SCAN at 500 eV (PAW, Γ point, dipole correction) then relaxed it for up to 12 steps, towards 0.12 eV/Å. Atoms tagged 0 stayed where the potentials put them, and those tagged 2 moved as one body. The undoped stacks' and crystalline oxides' values were calculated beforehand in the DFT code, with the same PAW files. A threshold shift is the vacuum step of a blank, which is the same stack with a layer of HfO₂, less this stack's. In trials with Tc alone, no chain of bonds joined the silica to the hafnia in 8 of 11 cells. The shift of such a cell is that of two separate faces with the oxide between them, and not of a bonded gate stack.", "check_against_measurements": "This method missed its check: for six elements, differences between mean shifts were 0.32 V off, where 0.25 was allowed and predicting no change gives 0.44. That supports a large change's direction, and not its size. The other quantities are unchecked. No measured shift was compared for Sn. No measured shift was compared for Tc.", "limits": "There is no silicon channel, gate metal or fixed charge, and the layer was put at the interface by hand. The potentials have no explicit long-range electrostatics. PET-MAD's energies favour large dipoles more than r²SCAN's do, so it probably exaggerates differences between layers. The slab's free faces can set its gap. The melt's height is fixed by an assumed volume for each oxide, which the added thickness mostly repeats.", "note": "This is one small glass. Its step scatters from glass to glass by 0.6 to 1.2 V, depending on the layer, so only the mean of many is a prediction. A state's shares are as the DFT code divides it among the atoms, and another division would give other shares.", "zero_of_the_shifts": "The blank only adds HfO₂ to HfO₂, which should shift nothing, yet its vacuum step lies 0.26 ± 0.05 V from that of the stack with no layer, for an unknown cause. So the zero of these shifts is unsure by about that much, and those from the blank were mostly more negative than the measured ones.", "threshold_shift_of_all_cells_V": {"mean": 0.016, "standard_error": 0.079, "cells": 110, "mean_from_the_stack_with_no_layer": 0.303}, "r2SCAN": {"vacuum_step_hafnia_less_silica_eV": -0.368, "slab_gap_eV": 0.592, "highest_filled_state_shares": {"O": 0.95, "Si": 0.0, "Hf": 0.05, "Sn": 0.0, "Tc": 0.0}, "lowest_empty_state_shares": {"O": 0.44, "Si": 0.0, "Hf": 0.02, "Sn": 0.03, "Tc": 0.5}, "threshold_shift_V": -0.723, "largest_force_left_eV_per_angstrom": 0.067, "dopants": {"Sn": {"effective_coordination_number": 4.61, "oxygen_bond_angstrom": 2.004, "share_of_its_oxygens_on_Si": 0.38, "share_of_its_oxygens_on_Hf": 0.38}, "Tc": {"effective_coordination_number": 4.22, "oxygen_bond_angstrom": 1.743, "share_of_its_oxygens_on_Si": 0.0, "share_of_its_oxygens_on_Hf": 0.44}}, "Si_O_Si_bridges": 44, "oxygens_on_one_Si": 8, "O_O_bonds": 0}, "structure_from_the_learned_potentials": {"cell_angstrom": [10.5, 10.5, 30.0], "elements": "O O O Si O O Si Si O O O O O O Si O O Si Si O O O Si O O Si Si Si Si O O O Si Si O O O O O O O O O Si O Si O O O O O O Si Si Si O Si O Si O Si O O Si O Si Si O O O O O O O Hf Hf O O O Hf O O O Hf O Hf Hf O O O O Hf O Hf O O Hf O Hf O Hf O O Hf O Hf O O O O O O Hf O O O O Hf Hf Hf O O O O O Hf O Hf O O O Hf Hf Hf O O Hf O Hf O O O O O O O O O O O O O O O O O Sn Tc Sn O O O Sn Sn Sn O Sn O Tc O O", "tags": "010101000100110001111001111100000010100001110011001100111000000011110011212111122111122221111111211112222122122221112211222111121211211221221121111111111111111111111111111", "positions_angstrom": [[1.491, 1.993, 8.669], [2.009, 3.981, 10.14], [9.067, 2.102, 5.163], [4.982, 9.212, 11.688], [9.126, 8.83, 7.321], [3.433, 6.594, 12.062], [10.117, 4.784, 8.045], [3.852, 3.66, 6.332], [1.049, 8.034, 7.388], [4.896, 8.329, 10.287], [8.272, 7.332, 5.321], [5.706, 0.946, 7.89], [7.04, 2.234, 9.504], [0.324, 10.142, 8.822], [5.2, 6.271, 6.947], [8.322, 10.027, 5.126], [3.523, 3.583, 7.892], [0.563, 1.025, 9.563], [4.562, 5.428, 12.243], [1.063, 5.691, 11.627], [9.119, 9.32, 11.643], [2.605, 4.09, 5.42], [10.39, 8.672, 8.324], [1.439, 0.823, 10.913], [9.022, 6.716, 11.905], [8.936, 2.548, 11.092], [7.875, 10.273, 11.289], [0.616, 4.412, 10.815], [1.323, 4.971, 5.794], [8.034, 4.657, 5.517], [4.728, 7.453, 5.941], [4.507, 6.543, 8.394], [7.152, 0.854, 8.641], [3.943, 8.838, 6.237], [2.462, 7.427, 9.84], [4.949, 4.838, 6.242], [10.067, 4.784, 9.627], [9.481, 3.463, 7.341], [6.614, 1.457, 5.444], [8.233, 0.871, 7.422], [0.058, 4.29, 5.055], [7.597, 10.211, 9.671], [3.985, 4.378, 13.281], [3.858, 7.854, 9.102], [1.112, 4.947, 7.423], [1.286, 8.006, 5.775], [9.672, 1.828, 9.811], [3.702, 2.112, 10.175], [4.82, 10.1, 5.81], [6.773, 6.34, 7.208], [10.227, 3.383, 11.717], [9.992, 7.808, 9.644], [9.26, 3.594, 5.724], [5.319, 1.043, 6.3], [2.7, 2.955, 9.122], [4.638, 8.618, 13.132], [2.955, 1.116, 11.418], [9.29, 6.03, 7.406], [9.034, 8.709, 5.696], [0.013, 8.662, 5.047], [8.076, 6.075, 6.324], [2.578, 8.879, 5.387], [1.52, 6.485, 5.298], [8.101, 0.973, 5.799], [6.497, 9.759, 11.901], [2.035, 6.976, 11.359], [9.891, 7.949, 11.277], [0.931, 8.095, 11.833], [3.565, 8.89, 7.816], [4.25, 2.17, 5.904], [3.873, 10.329, 11.312], [4.902, 4.719, 10.774], [6.918, 5.4, 24.247], [7.694, 4.128, 21.195], [4.206, 5.637, 24.347], [4.414, 9.47, 20.644], [0.068, 3.066, 14.24], [3.475, 0.62, 20.224], [2.907, 2.823, 15.522], [4.323, 1.735, 24.386], [8.23, 0.286, 24.389], [0.379, 1.317, 18.795], [8.219, 5.021, 18.821], [9.724, 8.923, 20.653], [6.329, 10.292, 20.61], [6.988, 7.328, 23.56], [1.424, 3.593, 22.777], [5.284, 7.35, 24.779], [0.004, 3.518, 24.366], [5.31, 8.312, 19.066], [5.436, 5.467, 19.029], [9.884, 4.036, 18.195], [5.7, 2.992, 15.196], [9.671, 1.73, 20.413], [8.362, 1.31, 21.982], [0.07, 5.815, 18.987], [9.58, 9.108, 24.182], [2.578, 6.529, 21.37], [3.851, 4.969, 20.67], [2.863, 8.671, 19.71], [6.607, 3.825, 19.324], [8.046, 8.086, 24.953], [8.333, 6.21, 22.415], [9.196, 5.137, 23.94], [5.713, 1.984, 22.953], [1.897, 10.488, 19.2], [2.737, 2.144, 23.304], [4.916, 5.424, 22.532], [0.616, 10.436, 21.028], [2.352, 5.05, 23.784], [3.001, 0.027, 24.546], [8.505, 9.041, 22.471], [6.408, 3.906, 22.798], [7.768, 3.785, 11.191], [3.286, 9.462, 22.302], [1.286, 4.479, 17.047], [10.279, 6.797, 24.426], [4.196, 8.964, 24.016], [9.231, 0.784, 17.463], [7.088, 9.291, 19.063], [4.653, 3.685, 24.861], [5.514, 0.045, 24.506], [8.041, 3.324, 23.845], [4.816, 0.475, 15.18], [0.123, 7.221, 21.139], [9.194, 5.57, 20.629], [5.908, 2.536, 17.962], [9.407, 1.829, 23.723], [6.024, 6.072, 12.677], [0.228, 0.38, 24.333], [8.142, 1.773, 15.689], [6.179, 1.506, 16.363], [6.85, 0.144, 22.88], [1.576, 7.058, 19.522], [2.424, 3.752, 21.082], [2.899, 7.378, 24.242], [1.71, 0.248, 22.813], [7.271, 10.422, 17.374], [1.316, 6.855, 23.035], [5.821, 8.799, 22.613], [0.325, 1.954, 22.237], [0.015, 5.087, 22.363], [0.858, 8.824, 23.149], [8.831, 10.426, 19.482], [5.319, 3.557, 20.865], [4.018, 5.175, 16.534], [8.072, 4.016, 13.938], [3.015, 5.719, 18.962], [2.508, 10.358, 17.355], [2.221, 8.86, 14.814], [8.233, 7.824, 19.82], [10.113, 9.823, 16.484], [8.296, 1.262, 11.85], [2.229, 7.379, 17.423], [10.16, 3.681, 20.205], [10.144, 2.506, 16.73], [7.806, 5.331, 12.512], [9.239, 3.267, 15.203], [4.336, 6.879, 17.852], [5.008, 7.935, 16.296], [5.588, 1.979, 12.403], [8.484, 2.432, 18.784], [4.346, 2.517, 13.9], [5.747, 2.968, 10.781], [4.153, 9.109, 14.97], [0.49, 8.81, 18.968], [1.36, 8.955, 16.582], [2.836, 1.753, 12.867], [2.893, 3.896, 16.887], [9.223, 4.731, 16.163], [3.244, 2.99, 18.256]]}, "structure_after_r2SCAN": {"cell_angstrom": [10.5, 10.5, 30.0], "elements": "O O O Si O O Si Si O O O O O O Si O O Si Si O O O Si O O Si Si Si Si O O O Si Si O O O O O O O O O Si O Si O O O O O O Si Si Si O Si O Si O Si O O Si O Si Si O O O O O O O Hf Hf O O O Hf O O O Hf O Hf Hf O O O O Hf O Hf O O Hf O Hf O Hf O O Hf O Hf O O O O O O Hf O O O O Hf Hf Hf O O O O O Hf O Hf O O O Hf Hf Hf O O Hf O Hf O O O O O O O O O O O O O O O O O Sn Tc Sn O O O Sn Sn Sn O Sn O Tc O O", "tags": "010101000100110001111001111100000010100001110011001100111000000011110011212111122111122221111111211112222122122221112211222111121211211221221121111111111111111111111111111", "positions_angstrom": [[1.491, 1.993, 8.669], [2.013, 4.019, 10.112], [9.067, 2.102, 5.163], [5.004, 9.252, 11.67], [9.126, 8.83, 7.321], [3.467, 6.64, 12.005], [10.117, 4.784, 8.045], [3.852, 3.66, 6.332], [1.049, 8.034, 7.388], [4.91, 8.332, 10.284], [8.272, 7.332, 5.321], [5.706, 0.946, 7.89], [7.041, 2.258, 9.476], [0.338, 10.138, 8.844], [5.2, 6.271, 6.947], [8.322, 10.027, 5.126], [3.523, 3.583, 7.892], [0.591, 1.02, 9.592], [4.608, 5.48, 12.108], [1.082, 5.728, 11.604], [9.181, 9.386, 11.606], [2.605, 4.09, 5.42], [10.39, 8.672, 8.324], [1.49, 0.85, 10.931], [9.056, 6.792, 11.898], [8.982, 2.559, 11.126], [7.9, 10.3, 11.296], [0.632, 4.434, 10.817], [1.323, 4.971, 5.794], [8.034, 4.657, 5.517], [4.728, 7.453, 5.941], [4.507, 6.543, 8.394], [7.152, 0.854, 8.641], [3.943, 8.838, 6.237], [2.462, 7.455, 9.814], [4.949, 4.838, 6.242], [10.069, 4.782, 9.629], [9.481, 3.463, 7.341], [6.614, 1.457, 5.444], [8.233, 0.871, 7.422], [0.058, 4.29, 5.055], [7.601, 10.231, 9.679], [4.041, 4.34, 13.036], [3.87, 7.864, 9.1], [1.112, 4.947, 7.423], [1.286, 8.006, 5.775], [9.699, 1.824, 9.844], [3.709, 2.172, 10.192], [4.82, 10.1, 5.81], [6.773, 6.34, 7.208], [10.279, 3.39, 11.733], [10.012, 7.806, 9.638], [9.26, 3.594, 5.724], [5.319, 1.043, 6.3], [2.696, 2.965, 9.123], [4.61, 8.752, 13.137], [3.008, 1.146, 11.445], [9.29, 6.03, 7.406], [9.034, 8.709, 5.696], [0.013, 8.662, 5.047], [8.076, 6.075, 6.324], [2.578, 8.879, 5.387], [1.52, 6.485, 5.298], [8.101, 0.973, 5.799], [6.539, 9.739, 11.902], [2.052, 7.01, 11.336], [9.932, 8.004, 11.264], [0.97, 8.138, 11.824], [3.565, 8.89, 7.816], [4.25, 2.17, 5.904], [3.946, 10.386, 11.21], [5.044, 4.808, 10.639], [7.42, 6.217, 24.236], [8.185, 4.96, 21.166], [4.708, 6.454, 24.336], [4.873, 10.289, 20.607], [0.397, 3.947, 14.21], [4.005, 1.449, 20.118], [3.13, 3.327, 15.475], [4.825, 2.551, 24.376], [8.732, 1.102, 24.378], [0.806, 2.125, 18.735], [8.715, 5.791, 18.788], [10.218, 9.717, 20.651], [6.817, 11.034, 20.557], [7.49, 8.144, 23.55], [1.926, 4.41, 22.767], [5.786, 8.167, 24.769], [0.506, 4.334, 24.355], [5.746, 9.045, 19.02], [5.947, 6.184, 18.929], [10.382, 4.812, 18.24], [5.882, 3.389, 15.019], [10.158, 2.507, 20.417], [8.847, 2.12, 21.966], [0.566, 6.595, 18.989], [10.082, 9.924, 24.171], [3.102, 7.334, 21.363], [4.362, 5.741, 20.678], [3.27, 9.524, 19.752], [7.12, 4.558, 19.289], [8.548, 8.902, 24.943], [8.835, 7.027, 22.405], [9.698, 5.954, 23.93], [6.215, 2.801, 22.943], [2.379, 11.336, 19.163], [3.239, 2.961, 23.294], [5.418, 6.241, 22.521], [1.102, 11.248, 20.974], [2.854, 5.867, 23.773], [3.503, 0.843, 24.535], [9.007, 9.858, 22.461], [6.91, 4.723, 22.788], [7.814, 3.793, 11.23], [3.8, 10.33, 22.285], [1.692, 5.178, 17.01], [10.781, 7.614, 24.416], [4.698, 9.781, 24.005], [9.591, 1.533, 17.48], [7.55, 9.972, 19.073], [5.155, 4.501, 24.85], [6.016, 0.862, 24.496], [8.543, 4.141, 23.834], [5.109, 0.895, 15.1], [0.647, 8.044, 21.122], [9.66, 6.402, 20.618], [6.392, 3.303, 17.848], [9.909, 2.646, 23.712], [6.029, 6.182, 12.59], [0.73, 1.196, 24.323], [8.485, 2.521, 15.744], [6.544, 2.141, 16.348], [7.352, 0.961, 22.87], [2.096, 7.83, 19.522], [2.922, 4.556, 21.066], [3.401, 8.194, 24.231], [2.212, 1.065, 22.802], [7.653, 11.11, 17.382], [1.818, 7.672, 23.024], [6.323, 9.615, 22.602], [0.823, 2.762, 22.22], [0.513, 5.9, 22.337], [1.36, 9.64, 23.139], [9.293, 11.166, 19.451], [5.828, 4.336, 20.835], [4.391, 5.72, 16.448], [8.3, 4.525, 14.035], [3.51, 6.46, 18.974], [2.913, 11.115, 17.309], [2.448, 9.45, 14.904], [8.742, 8.541, 19.861], [10.48, 10.618, 16.489], [8.31, 1.284, 11.867], [2.764, 8.157, 17.459], [10.654, 4.452, 20.192], [10.526, 3.266, 16.676], [7.792, 5.439, 12.404], [9.601, 4.032, 15.252], [4.813, 7.524, 17.816], [5.454, 8.439, 16.182], [5.66, 1.998, 12.363], [8.922, 3.206, 18.812], [4.476, 2.587, 13.912], [5.75, 2.995, 10.756], [4.388, 9.526, 14.946], [0.953, 9.565, 18.87], [1.688, 9.68, 16.716], [2.951, 1.734, 12.914], [3.249, 4.468, 16.782], [9.598, 5.517, 16.12], [3.638, 3.609, 18.168]]}, "run_times": ["melt and quench of 2 cells with the learned potential PET-MAD, 64 runs (171 atoms): 4,347 to 7,940 s each on 4 vCPUs (AMD EPYC).", "r²SCAN relaxation, 126 runs (171 atoms): 133 to 1,594 s each on 16 vCPUs (AMD EPYC, Intel Xeon).", "HSE06 single point, 4 runs (171 atoms): 742 to 1,314 s each on 16 vCPUs (AMD EPYC)."]}